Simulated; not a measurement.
{"formula": "Mn2P3O10", "space_group": "P-1", "property": "band gap", "method": {"name": "HSE06, without phonons or spin–orbit coupling", "program": "dft", "known_error": "In our tests on 44 magnetic insulators of 3d metals, HSE06 missed the measured gap, mostly an edge of absorption, by 0.7 eV on average, and was usually too wide."}, "notes": ["The least direct gap is taken within one spin.", "HSE06's band edges were sought on its k-mesh, at points where the ground state's bands lie at or near their edges, and where its own levels pointed to a narrower gap. So a place that symmetry doesn't fix is usually taken from those bands, and is only rough.", "Excitations within a partly filled d shell can absorb light far below this gap.", "Coordinates of k are in the reciprocal axes of the conventional cell.", "The remaining notes are on the crystal's structure and ground state.", "r²SCAN+U can choose the wrong magnetic order, or give one to a crystal that really has none."], "structure": {"cell": {"a": 7.788, "b": 8.437, "c": 8.474, "alpha": 62.84, "beta": 70.95, "gamma": 72.27}, "sites": [["Mn", "2i", 0.0164, 0.2117, 0.2359], ["Mn", "2i", 0.48, 0.7411, 0.7995], ["P", "2i", 0.1887, 0.1017, 0.5668], ["P", "2i", 0.2262, 0.1051, 0.8894], ["P", "2i", 0.2949, 0.4064, 0.9059], ["O", "2i", 0.0273, 0.1809, 0.4743], ["O", "2i", 0.0732, 0.1196, 0.0495], ["O", "2i", 0.1269, 0.1743, 0.7271], ["O", "2i", 0.1332, 0.5369, 0.8329], ["O", "2i", 0.207, 0.8917, 0.6629], ["O", "2i", 0.2466, 0.3024, 0.1183], ["O", "2i", 0.3501, 0.2515, 0.8278], ["O", "2i", 0.3505, 0.9268, 0.9138], ["O", "2i", 0.3687, 0.1576, 0.455], ["O", "2i", 0.4666, 0.4795, 0.8585]], "relaxed_in": "r²SCAN+U (U = 1.7 eV on Mn)", "starting_structure": "a calculated one from the Materials Project"}, "values": {"band_gap_eV": 2.52, "gap_type": "indirect", "valence_top_at": "zone-boundary point k = (0, 0.5, 0.5)", "conduction_bottom_at": "near k = (−0.37, 0.22, 0.06)", "least_direct_gap_eV": 2.56, "least_direct_gap_at": "Γ", "sizes_of_the_largest_moments_within_atomic_spheres_μB": {"Mn": 4.12}}, "ground_state": {"method": "r²SCAN+U", "program": "dft", "energy_above_hull_meV_per_atom": 43, "band_gap_eV": 1.3, "magnetic_order": "ferromagnetic"}, "notes_on_the_results": {"notes": ["Both edges belong to the majority spin.", "The remaining notes are on the crystal's structure and ground state.", "The crystal's relaxation began in space group C2/c with 30 atoms in the primitive cell, and didn't keep that symmetry."]}, "run_times": {"this_property": ["HSE06 single point with band energies (30 atoms, 3×3×3 k-mesh, bands at 8 k-points, spin-polarised): 69 s on 32 vCPUs (Intel Xeon)."]}}